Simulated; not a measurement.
{"formula": "LaCu4Ga6", "space_group": "P-6m2", "property": "plasma frequency and Fermi velocity", "method": {"name": "r²SCAN", "program": "The DFT code and BoltzTraP2 26.3.1", "known_error": "In our tests on 28 metals, its plasma frequencies missed the measured ones by 13% in the median and were mostly too high, most of all in the magnets Fe and FeSn, at 1.7 and 2.6 times the measured."}, "notes": ["BoltzTraP2 interpolated the bands from 680 irreducible k-points. The sums over the Fermi surface are at 300 K, without spin–orbit coupling. The plasma frequency is Drude's, unscreened. All electrons are taken to have one mean free path λ, which isn't calculated. Correlations that make electrons heavier are left out."], "values": {"plasma_frequency_eV": 4.92, "rms_fermi_velocity_1e5_m_per_s": 6.65, "resistivity_times_mean_free_path_1e-16_ohm_m2": 15.0, "lowest_plasma_frequency_eV": 4.59, "highest_plasma_frequency_eV": 5.52, "resistivity_times_mean_free_path_along_best_axis_1e-16_ohm_m2": 12.5, "resistivity_times_mean_free_path_along_worst_axis_1e-16_ohm_m2": 16.7}, "structure": {"cell": {"a": 7.061, "c": 4.077}, "sites": [["La", "1a", 0, 0, 0], ["Cu", "1c", "1/3", "2/3", 0], ["Cu", "3k", 0.7886, 0.2114, 0.5], ["Ga", "3j", 0.536, 0.464, 0], ["Ga", "3k", 0.2003, 0.7997, 0.5]], "relaxed_in": "r²SCAN", "starting_structure": "a calculated one from the Alexandria database"}, "ground_state": {"method": "r²SCAN", "program": "dft", "energy_above_hull_meV_per_atom": 55, "magnetic_order": "none"}, "notes_on_the_results": {"notes": ["The plasma frequency is 4.59 eV in the ab plane and 5.52 along c, with a root mean square of 4.92. On their own k-mesh, these sums have 0.33 states per eV and atom at the Fermi level.", "The resistivity times λ is 16.7 × 10⁻¹⁶ Ω m² in the ab plane and 12.5 along c, with a harmonic mean of 15.0."]}, "run_times": {"this_property": ["r²SCAN single point with band energies (11 atoms, 360 k-points, bands at 56 k-points): 30 s on 4 vCPUs (AMD EPYC).", "r²SCAN single point with band energies, 6 runs (11 atoms, 360 k-points): from 15 s (bands at 126 k-points) to 38 s (bands at 680 k-points) on 16 vCPUs (AMD EPYC), summing to 2.8 min.", "BoltzTraP2, band interpolation and Boltzmann transport, 4 runs (11 atoms, 7 bands): from 8 s (252 irreducible k-points) to 13 s (680 irreducible k-points) on 4 vCPUs (AMD EPYC), summing to 43 s.", "Together these used 50 vCPU-minutes."]}}